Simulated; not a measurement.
{"formula": "AuSbO4", "space_group": "Cmmm", "property": "band gap under pressure", "method": {"name": "r²SCAN+rVV10, from cells of slightly less and more volume with the shape and atoms relaxed, at 0 K", "program": "dft", "known_error": "In our tests of r²SCAN on nine mostly stiff crystals without moments, the gap's dE/d ln V was on average 1.0 eV from the measured one and its dE/dP 7 meV per GPa, though a soft crystal's error per GPa can be many times that."}, "notes": ["Its molecules, chains or layers are only weakly bound to one another, so the modulus, and any slope per GPa, is rough.", "The slopes leave out spin–orbit coupling, which can change them.", "The remaining notes are on the crystal's structure and ground state.", "In our tests on compounds of Rh, Ir, Pd, Pt or Au with oxygen or a halogen, the gap in r²SCAN+rVV10 was typically 30 to 50% narrower than HSE06's, which may itself be too wide."], "caution": "Some of these results are doubtful; see the notes after them.", "structure": {"cell": {"a": 6.634, "b": 8.205, "c": 3.031}, "sites": [["Au", "2a", 0, 0, 0], ["Sb", "2c", 0.5, 0, 0.5], ["O", "4h", 0.1934, 0, 0.5], ["O", "4i", 0, 0.3442, 0]], "relaxed_in": "r²SCAN+rVV10", "starting_structure": "a calculated one from the Alexandria database"}, "values": {"gap_slope_with_pressure_meV_per_GPa": null, "gap_slope_with_log_volume_eV": null, "least_direct_gap_slope_with_log_volume_eV": null, "hydrostatic_bulk_modulus_GPa": 61.5}, "ground_state": {"method": "r²SCAN+rVV10", "program": "dft", "energy_above_hull_meV_per_atom": 65, "band_gap_eV": 1.31, "band_gap_with_spin_orbit_eV": 1.35, "magnetic_order": "none"}, "notes_on_the_results": {"notes": ["With 2% less and more volume (steps of 0.02 in ln V), and the shape and atoms relaxed, the pressure changes by +1.38 and −1.08 GPa, which is a bulk modulus of 61.5 GPa. Each 1% of volume changes a by 0.14%, b by 0.82% and c by 0.04%.", "The r²SCAN+rVV10 gap changes by −52 meV when squeezed and by −17 meV when stretched. Those make no single slope. The squeezed side alone gives a dE/d ln V of 2.60 eV and the stretched side −0.87, and neither counts as a result.", "The least direct gap changes by −97 meV when squeezed and by +34 meV when stretched. Those make no single slope. The squeezed side alone gives a dE/d ln V of 4.85 eV and the stretched side 1.71, and neither counts as a result.", "A small strain leads to a lower energy, so the structure may be unstable, and these results are for it with its symmetry kept."]}, "run_times": {"this_property": ["r²SCAN+rVV10 relaxation in a fixed cell, 6 runs (6 atoms, 432 k-points): from 6 s (1 step) to 8 s (3 steps) on 16 vCPUs (AMD EPYC), summing to 40 s.", "r²SCAN+rVV10 single point with band energies, 3 runs (6 atoms, 120 k-points, bands at 74 k-points): 7 s each on 4 vCPUs (AMD EPYC), summing to 21 s.", "Together these used 12 vCPU-minutes."]}}